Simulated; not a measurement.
{"formula": "AgInO(SO4)", "space_group": "C2/c", "property": "effective masses", "method": {"name": "r²SCAN without spin–orbit coupling or phonons, as the bare bands' conductivity masses, averaged over each edge's carriers at 300 K", "program": "The DFT code and BoltzTraP2 26.3.1", "known_error": "We have no test on bands as narrow as its holes', whose masses depend strongly on the functional, and whose real carriers often hop as small polarons, while in our tests the electrons' masses of 12 semiconductors were 8% off HSE06's."}, "notes": ["A carrier's mass is the harmonic mean over directions.", "The distance to the next band is the least at one k-point, among the states within 0.1 eV of the edge.", "Spin–orbit coupling on its heavy atoms can change the masses markedly.", "Coordinates of k are in the reciprocal axes of the conventional cell.", "The remaining notes are on the crystal's structure and ground state.", "r²SCAN puts Cu's and Ag's filled d levels too high, so such a compound's gap is typically 0.8 to 1.5 eV too narrow, and can close."], "structure": {"cell": {"a": 7.246, "b": 8.998, "c": 7.271, "beta": 115.96}, "sites": [["Ag", "4e", 0, 0.3325, 0.25], ["In", "4a", 0, 0, 0], ["S", "4e", 0, 0.6738, 0.25], ["O", "4e", 0, 0.0885, 0.25], ["O", "8f", 0.0889, 0.2319, 0.6417], ["O", "8f", 0.1609, 0.4242, 0.8997]], "relaxed_in": "r²SCAN", "starting_structure": "a calculated one from the Alexandria database"}, "values": {"electron_mass_mₑ": 0.42, "electron_masses_by_direction_mₑ": {"along b": 0.38, "along c": 0.39, "normal to the bc plane": 0.53}, "electron_density_of_states_mass_mₑ": 0.42, "effective_density_of_conduction_states_at_300_K_per_cm3": 6.8e+18, "conduction_bottom_at": "Γ", "distance_to_the_next_conduction_band_eV": 2.92, "hole_mass_mₑ": 6.2, "hole_masses_by_direction_mₑ": {"along b": 4.2, "at 7° from [10−1]": 6.4, "at 7° from [101]": 12}, "hole_density_of_states_mass_mₑ": 6.2, "effective_density_of_valence_states_at_300_K_per_cm3": 3.9e+20, "valence_top_at": "zone-boundary point k = (0, 1, 0)", "distance_to_the_next_valence_band_eV": 0.0}, "ground_state": {"method": "r²SCAN", "program": "dft", "energy_above_hull_meV_per_atom": 58, "magnetic_order": "none"}, "run_times": {"this_property": ["r²SCAN single point with band energies, 5 runs (16 atoms, 45 k-points): from 12 s (bands at 88 k-points) to 20 s (bands at 290 k-points) on 16 vCPUs (AMD EPYC), summing to 89 s.", "BoltzTraP2, band interpolation and Boltzmann transport (16 atoms, 5 bands, 603 irreducible k-points): 8 s on 4 vCPUs (AMD EPYC).", "Together these used 24 vCPU-minutes."]}}